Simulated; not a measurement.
{"formula": "BiGa2Al(BO3)4", "space_group": "C2", "property": "refractive index and optical absorption", "method": {"name": "r²SCAN with spin–orbit coupling, by independent particles, with the shift that would give HSE06's gap without the coupling, and without excitons, local fields or phonons", "program": "dft", "known_error": "In our tests it missed 15 measured gaps of compounds of Tl, Pb or Bi by 0.4 eV on average, mostly too low, and eight refractive indices were 4% too high."}, "notes": ["Each transition is smeared by 0.1 eV, which limits how well an onset is placed.", "The remaining notes are on the crystal's structure and ground state.", "With spin–orbit coupling a gap in r²SCAN is usually too narrow, so it needn't be nearer the real one than the gap without."], "structure": {"cell": {"a": 7.351, "b": 9.45, "c": 6.007, "beta": 113.42}, "sites": [["Bi", "2a", 0, -0.0005, 0], ["Ga", "4c", 0.2248, 0.2219, 0.5557], ["Al", "2a", 0, 0.554, 0], ["B", "2b", 0, 0.4998, 0.5], ["B", "2b", 0, 0.9442, 0.5], ["B", "4c", 0.222, 0.2776, 0.0556], ["O", "2b", 0, 0.0896, 0.5], ["O", "2b", 0, 0.3535, 0.5], ["O", "4c", 0.0672, 0.5717, 0.3461], ["O", "4c", 0.0919, 0.8763, 0.3731], ["O", "4c", 0.1719, 0.2013, 0.2169], ["O", "4c", 0.1975, 0.421, 0.0286], ["O", "4c", 0.1999, 0.7031, 0.0842]], "relaxed_in": "r²SCAN", "starting_structure": "a calculated one from the Materials Project"}, "values": {"refractive_index_at_long_wavelengths": 1.9, "electronic_permittivity": 3.6, "refractive_index_at_589_nm": 1.94, "refractive_index_at_589_nm_by_polarisation": {"at 49° from a": 1.88, "along b": 1.96, "at 26° from c": 1.97}, "birefringence_at_long_wavelengths": 0.083, "birefringence_at_589_nm": 0.089, "abbe_number": 34, "onset_of_direct_absorption_at_1_per_μm_eV": 4.4, "onset_above_band_gap_eV": 0.01, "onset_of_direct_absorption_at_10_per_μm_eV": 4.54, "direct_absorption_at_589_nm_per_μm": 0, "efficiency_of_an_ideal_solar_cell_0.5_μm_thick_by_direct_absorption_percent": 0.0}, "ground_state": {"method": "r²SCAN", "program": "dft", "energy_above_hull_meV_per_atom": 8, "magnetic_order": "none"}, "notes_on_the_results": {"notes": ["Every transition is moved up by 0.82 eV, which without the coupling would make the least direct gap 5.57 eV, as in HSE06. The coupling narrows r²SCAN's least direct gap by 1.17 eV, to 3.58 eV, which the shift makes 4.40 eV. It narrows r²SCAN's band gap by 1.02 eV, and the same change turns the 5.42 eV in HSE06 into 4.39 eV.", "All polarisations reach 1 per μm together, at 4.40 eV.", "Up to 11 eV, the mean ε₂, smoothed, has peaks of 1.6 at 4.9 eV, 2.5 at 6.9 eV, 3.5 at 8.9 eV and 3.5 at 10.1 eV.", "Without the coupling, by the same functional and shift, absorption would reach 1 per μm at 5.57 eV, which is 0.15 eV above its band gap of 5.42 eV; the spread between polarisations would be 0.18 eV; the index at 589 nm would be 1.90; the Abbe number would be 43.6; a film's efficiency would be 0.0%.", "The remaining notes are on the crystal's structure and ground state.", "Without spin–orbit coupling, a wide gap in r²SCAN of an oxide of Bi is typically within about 10% of the measured edge of absorption."]}, "run_times": {"this_property": ["r²SCAN single point (20 atoms, 45 k-points): 19 s on 4 vCPUs (AMD EPYC).", "HSE06 single point with band energies (20 atoms, 36 k-points, bands at 6 k-points): 40 s on 16 vCPUs (AMD EPYC).", "r²SCAN+SOC single point with band energies (20 atoms, 45 k-points, with a search for the band edges over many further k-points): 28 s on 16 vCPUs (AMD EPYC).", "r²SCAN+SOC single point with independent-particle optics (20 atoms, 84 k-points, 2,268-point k-mesh for the optics, 96 empty bands): 26 min on 32 vCPUs (AMD EPYC).", "r²SCAN single point with independent-particle optics (20 atoms, 84 k-points, 2,268-point k-mesh for the optics, 48 empty bands): 5.1 min on 16 vCPUs (AMD EPYC).", "r²SCAN single point with independent-particle optics (20 atoms, 100 k-points, 48 empty bands): 6.3 min on 4 vCPUs (AMD EPYC).", "Together these used 16 vCPU-hours."]}}